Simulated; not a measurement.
{"formula": "YScS3", "space_group": "Pnma", "property": "shifts of the vibrations at Γ with pressure", "method": {"name": "harmonic modes at Γ, from force constants by perturbation theory in r²SCAN, in cells with 2% less and more volume, with the shape and atoms relaxed", "program": "The DFT code, with our own scripts for the modes and their slopes", "known_error": "In our tests on 14 insulators without moments, half of 62 measured slopes, all under 10 cm⁻¹ per GPa, were met within 0.4, and nine in ten within 1.1."}, "notes": ["A Grüneisen parameter is −d ln ν/d ln V, and a slope is that times the frequency over the bulk modulus, both at zero pressure and 0 K.", "Under 50 cm⁻¹ neither a Grüneisen parameter nor a slope counts as a value, since a small error in the forces can change them much.", "In our tests, two codes' Grüneisen parameters differed by up to 0.15 for lines above 170 cm⁻¹, and mostly by up to 0.4 for those from 90 to 150, and none under 90 was compared. For a line near 90 cm⁻¹ that pressure softens fast, they were −5.9 and −4.4.", "Polar modes are taken at their transverse frequencies.", "The remaining notes are on the crystal's structure and ground state.", "The gap in r²SCAN is typically 20 to 30% too narrow, by our tests."], "structure": {"cell": {"a": 7.006, "b": 9.522, "c": 6.385}, "sites": [["Y", "4c", 0.0998, 0.25, 0.4601], ["Sc", "4a", 0, 0, 0], ["S", "4c", 0.4518, 0.25, 0.6435], ["S", "8d", 0.1849, 0.5708, 0.6768]], "relaxed_in": "r²SCAN", "starting_structure": "a calculated one from the Materials Project"}, "values": {"highest_mode_slope_cm-1_per_GPa": 5.1, "highest_mode_gruneisen_parameter": 1.11, "least_gruneisen_parameter_of_modes_from_50_cm-1": 0.35, "modes": [{"frequency_cm-1": 31, "symmetry": "Au", "allowed_in": "neither Raman nor infrared", "gruneisen_parameter": null, "slope_cm-1_per_GPa": null, "kinetic_energy_and_motion": "Y 44%, S 43%"}, {"frequency_cm-1": 80, "symmetry": "B1g", "allowed_in": "Raman", "gruneisen_parameter": 2.7, "slope_cm-1_per_GPa": 2.7, "kinetic_energy_and_motion": "Y 55%, S 45%"}, {"frequency_cm-1": 88, "symmetry": "B2g", "allowed_in": "Raman", "gruneisen_parameter": 1.1, "slope_cm-1_per_GPa": 1.3, "kinetic_energy_and_motion": "Y 83%, S 17%"}, {"frequency_cm-1": 98, "symmetry": "B3g", "allowed_in": "Raman", "gruneisen_parameter": 2.1, "slope_cm-1_per_GPa": 2.6, "kinetic_energy_and_motion": "Y 87%"}, {"frequency_cm-1": 101, "symmetry": "Ag", "allowed_in": "Raman", "gruneisen_parameter": 1.5, "slope_cm-1_per_GPa": 2.0, "kinetic_energy_and_motion": "Y 81%, S 19%"}, {"frequency_cm-1": 102, "symmetry": "B3u", "allowed_in": "infrared", "gruneisen_parameter": 0.7, "slope_cm-1_per_GPa": 1.0, "kinetic_energy_and_motion": "Y 66%, S 18%, Sc 16%"}, {"frequency_cm-1": 106, "symmetry": "B1u", "allowed_in": "infrared", "gruneisen_parameter": 0.4, "slope_cm-1_per_GPa": 0.5, "kinetic_energy_and_motion": "Y 54%, S 28%, Sc 18%"}, {"frequency_cm-1": 110, "symmetry": "B2u", "allowed_in": "infrared", "gruneisen_parameter": 1.0, "slope_cm-1_per_GPa": 1.4, "kinetic_energy_and_motion": "Sc 51%, S 48%"}, {"frequency_cm-1": 116, "symmetry": "B2u", "allowed_in": "infrared", "gruneisen_parameter": 1.1, "slope_cm-1_per_GPa": 1.7, "kinetic_energy_and_motion": "Y 41%, Sc 33%, S 26%"}, {"frequency_cm-1": 120, "symmetry": "Au", "allowed_in": "neither Raman nor infrared", "gruneisen_parameter": 1.0, "slope_cm-1_per_GPa": 1.5, "kinetic_energy_and_motion": "Sc 53%, Y 28%, S 19%"}, {"frequency_cm-1": 126, "symmetry": "Ag", "allowed_in": "Raman", "gruneisen_parameter": 1.3, "slope_cm-1_per_GPa": 2.1, "kinetic_energy_and_motion": "Y 78%, S 22%"}, {"frequency_cm-1": 132, "symmetry": "B1u", "allowed_in": "infrared", "gruneisen_parameter": 1.5, "slope_cm-1_per_GPa": 2.5, "kinetic_energy_and_motion": "Y 60%, Sc 21%, S 19%"}, {"frequency_cm-1": 143, "symmetry": "B3u", "allowed_in": "infrared", "gruneisen_parameter": 0.8, "slope_cm-1_per_GPa": 1.4, "kinetic_energy_and_motion": "Sc 47%, Y 33%, S 20%"}, {"frequency_cm-1": 143, "symmetry": "Au", "allowed_in": "neither Raman nor infrared", "gruneisen_parameter": 0.7, "slope_cm-1_per_GPa": 1.4, "kinetic_energy_and_motion": "Sc 69%, S 28%"}, {"frequency_cm-1": 150, "symmetry": "Au", "allowed_in": "neither Raman nor infrared", "gruneisen_parameter": 1.1, "slope_cm-1_per_GPa": 2.0, "kinetic_energy_and_motion": "S 72%, Y 21%"}, {"frequency_cm-1": 156, "symmetry": "B2g", "allowed_in": "Raman", "gruneisen_parameter": 0.8, "slope_cm-1_per_GPa": 1.6, "kinetic_energy_and_motion": "Y 72%, S 28%"}, {"frequency_cm-1": 161, "symmetry": "B3u", "allowed_in": "infrared", "gruneisen_parameter": 0.6, "slope_cm-1_per_GPa": 1.1, "kinetic_energy_and_motion": "S 67%, Y 22%"}, {"frequency_cm-1": 173, "symmetry": "Ag", "allowed_in": "Raman", "gruneisen_parameter": 1.41, "slope_cm-1_per_GPa": 3.1, "kinetic_energy_and_motion": "S 79%, Y 21%"}, {"frequency_cm-1": 175, "symmetry": "B1u", "allowed_in": "infrared", "gruneisen_parameter": 0.71, "slope_cm-1_per_GPa": 1.6, "kinetic_energy_and_motion": "S 70%, Sc 29%"}, {"frequency_cm-1": 176, "symmetry": "B3g", "allowed_in": "Raman", "gruneisen_parameter": 0.98, "slope_cm-1_per_GPa": 2.2, "kinetic_energy_and_motion": "S 91%"}, {"frequency_cm-1": 179, "symmetry": "B1g", "allowed_in": "Raman", "gruneisen_parameter": 1.55, "slope_cm-1_per_GPa": 3.5, "kinetic_energy_and_motion": "S 75%, Y 25%"}, {"frequency_cm-1": 180, "symmetry": "B2u", "allowed_in": "infrared", "gruneisen_parameter": 1.23, "slope_cm-1_per_GPa": 2.8, "kinetic_energy_and_motion": "Sc 52%, S 47%"}, {"frequency_cm-1": 183, "symmetry": "B3u", "allowed_in": "infrared", "gruneisen_parameter": 1.65, "slope_cm-1_per_GPa": 3.9, "kinetic_energy_and_motion": "S 91%"}, {"frequency_cm-1": 184, "symmetry": "B1u", "allowed_in": "infrared", "gruneisen_parameter": 0.35, "slope_cm-1_per_GPa": 0.8, "kinetic_energy_and_motion": "S 73%, Sc 22%"}, {"frequency_cm-1": 185, "symmetry": "Ag", "allowed_in": "Raman", "gruneisen_parameter": 1.23, "slope_cm-1_per_GPa": 2.9, "kinetic_energy_and_motion": "S 92%"}, {"frequency_cm-1": 186, "symmetry": "B2g", "allowed_in": "Raman", "gruneisen_parameter": 0.82, "slope_cm-1_per_GPa": 1.9, "kinetic_energy_and_motion": "S 80%, Y 20%"}, {"frequency_cm-1": 207, "symmetry": "Au", "allowed_in": "neither Raman nor infrared", "gruneisen_parameter": 0.98, "slope_cm-1_per_GPa": 2.6, "kinetic_energy_and_motion": "S 60%, Sc 39%"}, {"frequency_cm-1": 207, "symmetry": "B2g", "allowed_in": "Raman", "gruneisen_parameter": 1.44, "slope_cm-1_per_GPa": 3.8, "kinetic_energy_and_motion": "S 86%"}, {"frequency_cm-1": 212, "symmetry": "B2u", "allowed_in": "infrared", "gruneisen_parameter": 1.0, "slope_cm-1_per_GPa": 2.7, "kinetic_energy_and_motion": "S 67%, Y 18%, Sc 15%"}, {"frequency_cm-1": 223, "symmetry": "B1u", "allowed_in": "infrared", "gruneisen_parameter": 1.89, "slope_cm-1_per_GPa": 5.3, "kinetic_energy_and_motion": "Sc 44%, S 38%, Y 18%"}, {"frequency_cm-1": 225, "symmetry": "B3u", "allowed_in": "infrared", "gruneisen_parameter": 1.51, "slope_cm-1_per_GPa": 4.3, "kinetic_energy_and_motion": "S 53%, Sc 29%, Y 18%"}, {"frequency_cm-1": 226, "symmetry": "B1g", "allowed_in": "Raman", "gruneisen_parameter": 1.5, "slope_cm-1_per_GPa": 4.3, "kinetic_energy_and_motion": "S 88%"}, {"frequency_cm-1": 243, "symmetry": "B3u", "allowed_in": "infrared", "gruneisen_parameter": 1.79, "slope_cm-1_per_GPa": 5.5, "kinetic_energy_and_motion": "S 47%, Sc 43%; stretches Sc–S"}, {"frequency_cm-1": 253, "symmetry": "Ag", "allowed_in": "Raman", "gruneisen_parameter": 0.82, "slope_cm-1_per_GPa": 2.6, "kinetic_energy_and_motion": "S 98%"}, {"frequency_cm-1": 255, "symmetry": "B3g", "allowed_in": "Raman", "gruneisen_parameter": 1.32, "slope_cm-1_per_GPa": 4.3, "kinetic_energy_and_motion": "S 96%"}, {"frequency_cm-1": 267, "symmetry": "B1u", "allowed_in": "infrared", "gruneisen_parameter": 1.44, "slope_cm-1_per_GPa": 4.9, "kinetic_energy_and_motion": "Sc 50%, S 40%; stretches Sc–S"}, {"frequency_cm-1": 269, "symmetry": "B2u", "allowed_in": "infrared", "gruneisen_parameter": 1.5, "slope_cm-1_per_GPa": 5.1, "kinetic_energy_and_motion": "Sc 68%, S 32%; stretches Sc–S"}, {"frequency_cm-1": 270, "symmetry": "B3g", "allowed_in": "Raman", "gruneisen_parameter": 2.06, "slope_cm-1_per_GPa": 7.0, "kinetic_energy_and_motion": "S 100%; stretches Sc–S"}, {"frequency_cm-1": 274, "symmetry": "B2g", "allowed_in": "Raman", "gruneisen_parameter": 1.1, "slope_cm-1_per_GPa": 3.8, "kinetic_energy_and_motion": "S 94%"}, {"frequency_cm-1": 275, "symmetry": "Ag", "allowed_in": "Raman", "gruneisen_parameter": 1.89, "slope_cm-1_per_GPa": 6.6, "kinetic_energy_and_motion": "S 89%"}, {"frequency_cm-1": 275, "symmetry": "Au", "allowed_in": "neither Raman nor infrared", "gruneisen_parameter": 2.2, "slope_cm-1_per_GPa": 7.7, "kinetic_energy_and_motion": "S 55%, Sc 43%; stretches Sc–S"}, {"frequency_cm-1": 284, "symmetry": "B1g", "allowed_in": "Raman", "gruneisen_parameter": 1.49, "slope_cm-1_per_GPa": 5.4, "kinetic_energy_and_motion": "S 99%; stretches Sc–S"}, {"frequency_cm-1": 289, "symmetry": "Au", "allowed_in": "neither Raman nor infrared", "gruneisen_parameter": 2.43, "slope_cm-1_per_GPa": 9.0, "kinetic_energy_and_motion": "Sc 49%, S 49%; stretches Sc–S"}, {"frequency_cm-1": 291, "symmetry": "B2u", "allowed_in": "infrared", "gruneisen_parameter": 2.93, "slope_cm-1_per_GPa": 10.9, "kinetic_energy_and_motion": "S 80%, Sc 20%; stretches Sc–S"}, {"frequency_cm-1": 298, "symmetry": "Ag", "allowed_in": "Raman", "gruneisen_parameter": 1.3, "slope_cm-1_per_GPa": 4.9, "kinetic_energy_and_motion": "S 100%; stretches Sc–S"}, {"frequency_cm-1": 298, "symmetry": "B3u", "allowed_in": "infrared", "gruneisen_parameter": 1.43, "slope_cm-1_per_GPa": 5.4, "kinetic_energy_and_motion": "Sc 51%, S 39%; stretches Sc–S"}, {"frequency_cm-1": 300, "symmetry": "B1u", "allowed_in": "infrared", "gruneisen_parameter": 1.61, "slope_cm-1_per_GPa": 6.1, "kinetic_energy_and_motion": "S 71%, Sc 24%"}, {"frequency_cm-1": 303, "symmetry": "B1u", "allowed_in": "infrared", "gruneisen_parameter": 1.16, "slope_cm-1_per_GPa": 4.5, "kinetic_energy_and_motion": "S 59%, Sc 37%; stretches Sc–S"}, {"frequency_cm-1": 304, "symmetry": "B2g", "allowed_in": "Raman", "gruneisen_parameter": 1.31, "slope_cm-1_per_GPa": 5.0, "kinetic_energy_and_motion": "S 96%"}, {"frequency_cm-1": 309, "symmetry": "B2u", "allowed_in": "infrared", "gruneisen_parameter": 1.49, "slope_cm-1_per_GPa": 5.9, "kinetic_energy_and_motion": "S 58%, Sc 41%; stretches Sc–S"}, {"frequency_cm-1": 310, "symmetry": "B3u", "allowed_in": "infrared", "gruneisen_parameter": 1.55, "slope_cm-1_per_GPa": 6.1, "kinetic_energy_and_motion": "S 82%, Sc 18%; stretches Sc–S"}, {"frequency_cm-1": 319, "symmetry": "Au", "allowed_in": "neither Raman nor infrared", "gruneisen_parameter": 1.33, "slope_cm-1_per_GPa": 5.4, "kinetic_energy_and_motion": "S 74%, Sc 26%; stretches Sc–S"}, {"frequency_cm-1": 326, "symmetry": "B3u", "allowed_in": "infrared", "gruneisen_parameter": 0.97, "slope_cm-1_per_GPa": 4.0, "kinetic_energy_and_motion": "Sc 59%, S 40%; stretches Sc–S"}, {"frequency_cm-1": 329, "symmetry": "B1g", "allowed_in": "Raman", "gruneisen_parameter": 1.5, "slope_cm-1_per_GPa": 6.3, "kinetic_energy_and_motion": "S 93%; stretches Sc–S"}, {"frequency_cm-1": 330, "symmetry": "B1u", "allowed_in": "infrared", "gruneisen_parameter": 1.2, "slope_cm-1_per_GPa": 5.0, "kinetic_energy_and_motion": "S 60%, Sc 35%; stretches Sc–S"}, {"frequency_cm-1": 354, "symmetry": "B2g", "allowed_in": "Raman", "gruneisen_parameter": 0.9, "slope_cm-1_per_GPa": 4.1, "kinetic_energy_and_motion": "S 100%; stretches Sc–S"}, {"frequency_cm-1": 359, "symmetry": "B3g", "allowed_in": "Raman", "gruneisen_parameter": 1.11, "slope_cm-1_per_GPa": 5.1, "kinetic_energy_and_motion": "S 100%; stretches Sc–S"}], "bulk_modulus_GPa": 79, "percent_change_of_axes_for_1_percent_of_volume": {"a": 0.15, "b": 0.44, "c": 0.4}}, "ground_state": {"method": "r²SCAN", "program": "dft", "energy_above_hull_meV_per_atom": 11, "magnetic_order": "none"}, "notes_on_the_results": {"notes": ["A separate calculation of its harmonic spectrum, by frozen waves, found no imaginary mode at its own wavevectors."]}, "run_times": {"this_property": ["r²SCAN relaxation in a fixed cell, 8 runs (20 atoms, 96 k-points): from 11 s (1 step) to 21 s (4 steps) on 16 vCPUs (AMD EPYC), summing to 2.2 min.", "r²SCAN DFPT Γ-point phonons with their ground state, 3 runs (20 atoms, 36 k-points): 58 s to 1.7 min each on 16 vCPUs (Intel Xeon), summing to 3.6 min.", "Together these used 94 vCPU-minutes."]}}